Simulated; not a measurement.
{"formula": "Sc6AgTe2", "space_group": "P-62m", "property": "relaxed structure and formation energy", "method": {"name": "r²SCAN", "program": "dft", "known_error": "On compounds other than oxides and halides in our tests, it missed measured formation enthalpies by 0.06 eV per atom and volumes by 1.6% on average. Its competing phases and elements may have used any of our builds. Put on one zero, their energies agreed within 0.13 meV per atom in nine of ten, but about one magnetic run in fifty ended in another state."}, "notes": ["A learned potential took the relaxation's first steps, and DFT finished it. No distortion of lower symmetry was looked for, except any that an order of spins or orbitals brings, so the crystal may be unstable against one.", "The values with spin–orbit coupling rest on a further run, with no atom moved and the spins started along c. All the others leave it out.", "The hull is built from a list of measured and predicted phases of these elements, in the same method. Most of those were relaxed by a learned potential and then loosely by DFT, which in a few left the potential's cell as it was.", "In our tests the cohesive energies of 22 transition metals missed by 0.4 eV per atom on average, and a compound carries its elements' errors in proportion.", "The states at the Fermi level are averaged over about 0.1 eV.", "A label such as Sc1 counts that element's sites, in the structure's order.", "The formation energy is relative to hcp Sc (ferromagnetic in r²SCAN, unlike the real metal; the moments lower that metal by about 40 meV per Sc atom), fcc Ag and trigonal Te."], "caution": "Some of these results are doubtful; see the notes after them.", "values": {"formation_energy_eV_per_atom": -0.661, "energy_above_hull_meV_per_atom": 20, "cohesive_energy_eV_per_atom": 4.17, "band_gap_eV": 0.0, "states_at_fermi_level_per_eV_per_atom": 0.9, "unenhanced_sommerfeld_coefficient_mJ_per_K2_per_mol_of_atoms": 2.13, "density_g_per_cm3": 5.15, "volume_Å3_per_atom": 22.65, "magnetic_order": "ferromagnetic", "kind_of_order_is_decided_in_this_method": false, "net_moment_μB_per_formula_unit": 0.51, "formation_energy_with_spin_orbit_eV_per_atom": -0.657, "band_gap_with_spin_orbit_eV": 0.0, "dimensions_of_bonding": 3, "is_polar": false, "nearest_neighbours_Å": {"Sc–Ag": 2.76, "Sc–Te": 2.98}, "neighbours": {"Sc1": "4 Te at 3.07 Å, 1 Ag at 3.12 Å and 6 Sc (2 at 3.33 and 4 at 3.34 Å)", "Sc2": "2 Ag at 2.76 Å, 2 Te at 2.98 Å and 8 Sc (2 at 3.33, 4 at 3.34 and 2 at 3.46 Å)", "Ag": "9 Sc (6 at 2.76 and 3 at 3.12 Å)", "Te": "9 Sc (3 at 2.98 and 6 at 3.07 Å)"}, "shortest_distances_of_other_pairs_Å": {"Ag–Ag": 3.82}, "lowest_mixture_of_other_formulas": [{"formula": "Sc2Te", "space_group": "Pnma", "share_of_atoms": 0.667, "formation_energy_eV_per_atom": -0.924, "structure_is_from": "the Materials Project"}, {"formula": "Sc2Ag", "space_group": "Fd-3m", "share_of_atoms": 0.333, "formation_energy_eV_per_atom": -0.195, "structure_is_from": "Alexandria"}], "energy_above_that_mixture_meV_per_atom": 20}, "measured": ["Measured on Sc6AgTe2 (Pnma): volume 23.34 Å³/atom (diffraction)."], "structure": {"cell": {"a": 7.854, "c": 3.817}, "sites": [["Sc", "3f", 0.3972, 0, 0], ["Sc", "3g", 0.7454, 0, 0.5], ["Ag", "1a", 0, 0, 0], ["Te", "2d", "1/3", "2/3", 0.5]], "relaxed_in": "r²SCAN", "before_relaxation": {"source": "a calculated one from the Open Quantum Materials Database", "space_group": "P-62m", "cell": {"a": 7.88, "c": 3.782}, "sites": [["Sc", "3f", 0.3988, 0, 0], ["Sc", "3g", 0.7425, 0, 0.5], ["Ag", "1a", 0, 0, 0], ["Te", "2d", "1/3", "2/3", 0.5]]}}, "notes_on_the_results": {"notes": ["Through its 4 Te, Sc1 shares edges with 8 Sc, and corners with 16 Sc (Sc–Te–Sc 67 to 142°). Through its 2 Te, Sc2 shares edges with 2 Sc, and corners with 12 Sc (Sc–Te–Sc 67 to 142°). That count leaves out Ag.", "Another structure of this formula, a measured one (COD 4331402) in space group Pnma, lies 14 meV per atom below the crystal. That structure has a formation energy of −0.675 eV per atom and 23.6 Å³ per atom, and is listed with 36 atoms in its primitive cell. On its own mesh of k-points, that structure's gap is zero in r²SCAN (a full calculation may find another magnetic order, and a gap that differs by about 1 eV).", "The magnetic order is undecided, since the lowest states are too close to rank with confidence. DFT often gives a metal weak moments that the real one lacks, so this one's may not be real.", "Its states at the Fermi level have no value with spin–orbit coupling, since the ground state and the further runs with it and without it don't all have the same net moment, which may or may not be the coupling's doing."]}, "run_times": {"relaxation_and_ground_state": ["The learned potential PET-MAD, first guess at the structure, which DFT may not use (9 atoms): 12 s on 4 vCPUs (Intel Xeon).", "r²SCAN single point, 9 runs (9 atoms): from 12 s to 79 s (both of those: 225 k-points, spin-polarised, light settings) on 4 vCPUs, summing to 4.2 min.", "r²SCAN single point, 3 runs (spin-polarised): from 36 s (18 atoms, 162 k-points, light settings) to 63 s (18 atoms, 5×5×5 k-mesh, light settings) on 16 vCPUs, summing to 2.4 min.", "r²SCAN relaxation (9 atoms, 250 k-points, spin-polarised, 6 steps): 23 s on 16 vCPUs (Intel Xeon).", "r²SCAN single point with band energies (9 atoms, 637 k-points, bands at 128 k-points, spin-polarised): 34 s on 16 vCPUs (AMD EPYC).", "r²SCAN single point with density of states, 2 runs (9 atoms, 128 k-points, 1,024-point k-mesh for the density of states, spin-polarised): 17 to 18 s each on 16 vCPUs (AMD EPYC).", "r²SCAN+SOC single point with density of states (9 atoms, 128 k-points, 1,024-point k-mesh for the density of states): 65 s on 16 vCPUs (AMD EPYC).", "Together these used 97 vCPU-minutes."]}}